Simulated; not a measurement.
{"defect": "Cl in place of O", "place": "2.1 Å from the electrode's outer plane at interface 1", "stack": "amorphous HfO₂ between Pt(111) electrodes", "series": ["Cl in place of O, in a stack of amorphous HfO₂ between Pt(111) electrodes, by its depth", "Impurities in place of O at interface 1, in a stack of amorphous HfO₂ between Pt(111) electrodes, by the element", "Cl in place of O at the interface, for amorphous HfO₂ between electrodes, by the electrode"], "model": "The clean cell has 213 atoms and an area of 101 Å², with sides of 10.0 and 10.0 Å. It repeats the electrode and the oxide with no vacuum, so it's a shorted capacitor with two interfaces, whose outer planes of metal are 19.1 Å apart. The electrode is 5 atomic planes of fcc Pt(111). It has r²SCAN's lattice. The oxide has its exact formula, with no further oxygen for the electrode. So thin a glass lies partly in layers along the electrodes. The learned potential PET-MAD melted the oxide and cooled it over 19 ps to its bulk's density, with springs that kept the electrode whole and the layers from mixing. r²SCAN took the lowest of 3 such stacks, tried 28 local disturbances on it (none of the last round lowered it by over 0.06 eV), and relaxed its atoms and period. It is one model, and a real interface has many structures. A barrier comes from a straight line through the oxide's inner potentials, extended towards the metal, though in a glass they can bend. ", "method": "Plane-wave PAW DFT, with waves that fade out about a cutoff of 510 eV and end at 561, a shifted 2×2×1 k-mesh and 0.2 eV of Gaussian smearing, extrapolated to none. The meta-GGA r²SCAN relaxed all the atoms. The screened hybrid HSE06, the meta-GGA LAK and the GGA PBEsol are single points on its structures. Each functional's last run had a search for lower electronic states, and a free spin unless a note says otherwise. A hybrid gives the oxide the widest gap of these, and is the least suited to the metal. The learned potential PET-MAD relaxed 14 starts at this site. r²SCAN relaxed 3 of the resulting forms. Before r²SCAN's lowest form was chosen, another learned potential relaxed 64 distortions of the best so far, and r²SCAN relaxed 1 of the new forms that it gave. The lattice is the clean stack's. Every formation energy includes r²SCAN's step to a 4×4×1 mesh, which is −0.05 eV. The oxide's band edges are its bulk's in the same functional, lined up by the potential at its inner atoms. A glass's lie in the tails of its bands. The cell is neutral, so any charge on the defect comes from the electrodes, whose Fermi level sets it. Every value is for this cell's 9.9 × 10¹³ defects per cm², with no correction to a lone defect. Inside the oxide that density favours smaller charges, lowers a positive defect's levels and raises a negative one's. No value has vibrations or temperature.", "known_errors": "Against 10 measured barriers for electrons, in stacks with stoichiometric interfaces, HSE06 was 1.34 eV off on average (42% of their size), mostly too low. That failed our check, as it did no better between like cases than predicting no change. Against 8 measured barriers for electrons, in stacks with oxidised interfaces, HSE06 was 0.80 eV off on average (25% of their size), mostly too low. That failed our check, as it did no better between like cases than predicting no change. A defect's shift of the barrier had the measured sign in 9 of 9 cases in HSE06, as a median over sites, though 7 of those medians were under 0.1 eV. No formation energy or size of a shift was checked. Where this model's barriers differ from a real gate's, a defect inside the oxide can take another charge there, and its energy differs by about its charge times that. In r²SCAN, doubling the cell's area (at one k-point) lowered the formation energies of charged defects inside the oxide by 0.07 to 0.21 eV in HfO₂ (four cases, averaging 3.5% of their mean size) and by 0.4 to 0.5 eV in SiO₂ (three, 23%). It moved two in amorphous Al₂O₃ by −0.1 and +0.7 eV, the second of which had rebuilt the small cell's glass, and two at an interface by up to 0.06 eV. A harder search, from other random starts, agreed within 0.02 eV in 22 of 23 sampled cases, and lowered one O vacancy in a glass by 1.4 eV (23%). Both used only PET-MAD. Further starts from another learned potential lowered 5 of 50 cases by over 0.1 eV, by a median of 0.4 eV (19%) and up to 4.8, and the method says whether this case had those. No search annealed, so a lower form can still be missed, above all in a glass.", "notes": ["In r²SCAN O110 and O174 have moved in a chain, so in effect one O has left its site, 5.2 Å from the electrode's outer plane at interface 1, in the amorphous HfO₂, for a place 4.1 Å away and 2.0 Å from the electrode's outer plane at interface 1. So the values are of the defect together with that rearrangement.", "In r²SCAN the bonding also changed over 5 Å from the defect (5 bonds), which is particular to this model, and the bands' shifts include that dipole. Atoms there moved by up to 1.1 Å, so in another cell the energy could differ by half an eV or more.", "The barrier's shift is this form's, and not the defect's in general. In r²SCAN another form, in which no atom has left its site, is 0.48 eV higher, and at this cell's density shifts it by −0.15 eV instead of −0.43.", "With a free spin HSE06 makes a false magnet of this electrode (0.46 μB on its average atom), so its values here have no spin.", "With a free spin LAK makes a false magnet of this electrode (0.43 μB on its average atom), so its values here have no spin."], "conventions": "A formation energy exchanges atoms with Cl₂ molecules and O₂ molecules. Edges and peaks count from the Fermi level, and the near atoms' places from the defect, with z rising through the oxide from interface 1 to 2. The barrier runs from the Fermi level to the oxide's conduction edge. The bands' shift fades towards a far electrode because the two are shorted. The barrier's shift follows that of the bands back to the nearer interface, and a positive one raises the electrode's effective work function. A peak is one in the density of Kohn–Sham states on the oxide's atoms near the defect, between −5 and +2.8 eV, and isn't a charge transition level. An orbital of both spins that lay wholly on those atoms would count as two states.", "the_site_in_the_clean_stack_in_r²SCAN": [{"atom": "O115", "bonds_angstrom": ["Hf 2.00", "Hf 2.04", "Pt 2.08"], "bader_charge": -1.2}], "formation_energy_eV": {"HSE06": 2.17, "LAK": 2.28, "r²SCAN": 2.13, "PBEsol": 1.99}, "electron_barrier_of_the_clean_interface_eV": {"HSE06": 3.23, "LAK": 2.77, "r²SCAN": 2.7, "PBEsol": 2.36}, "shift_of_that_barrier_eV": {"HSE06": -0.46, "LAK": -0.44, "r²SCAN": -0.43, "PBEsol": -0.39}, "agreement_of_the_functionals": {"formation_energy": "the same sign in all, with a spread of 0.29 eV, or 14% of its mean size", "shift_of_the_barrier": "the same sign in all, with a spread of 0.07 eV, or 16% of its mean size"}, "relaxed_structure": {"r²SCAN": {"bonds_angstrom": {"Cl214": {"Pt62": 2.32, "Hf154": 2.53, "Hf168": 2.55}}, "new_bonds_between_host_atoms_angstrom": {"Pt75–O174": 2.01, "O78–Hf200": 2.4, "Hf80–O128": 2.7, "Hf96–O110": 2.17, "O174–Hf180": 2.22, "Hf179–O192": 2.25, "Hf195–O199": 2.27}, "broken_bonds_angstrom": {"Pt65–O159": 3.11, "Pt66–Hf168": 3.72, "Pt73–O86": 2.93, "O86–Hf180": 3.14, "O101–Hf200": 3.35, "Hf104–O112": 3.1, "O110–Hf120": 4.16, "O110–Hf195": 4.37, "O150–Hf184": 3.58, "O173–Hf179": 3.11, "O174–Hf204": 4.66}, "largest_move_of_a_host_atom_angstrom": {"within 5 Å": 2.73, "beyond": 1.09}, "near_atoms_angstrom": {"Cl214": [0.0, 0.0, 0.0], "Pt62": [0.11, -0.39, -2.28], "Hf154": [-2.43, -0.15, 0.69], "Hf168": [1.6, -1.91, 0.58], "O127": [2.42, 0.1, 0.93], "O76": [-2.18, 1.88, 0.06], "O113": [-1.54, -1.73, 1.75], "O110": [0.7, 2.69, 0.87], "O128": [-1.54, 0.85, 2.41], "O99": [-0.15, -3.16, 0.07], "O142": [1.21, -1.7, 2.52], "Pt74": [-1.94, 1.71, -2.03], "Pt63": [0.91, 2.29, -2.23], "Hf200": [-0.45, -0.68, 3.26], "Pt73": [-2.65, -1.0, -2.07], "O144": [0.94, 1.02, 3.24], "Pt66": [2.82, 0.29, -2.16]}}}, "other_minima_without_the_electronic_search": {"r²SCAN": [{"eV_higher": 0.48, "bonded_to": "two Hf and one Pt"}]}, "electrons": {"HSE06": {"oxide_edges_nearest_the_defect_in_the_clean_stack_eV": {"valence": -2.33, "conduction": 3.23}, "those_edges_as_the_layer_of_defects_shifts_them_eV": {"valence": -2.56, "conduction": 3.0}, "peaks_that_it_adds_in_that_gap": "none found", "bader_electrons_gained_by_the_electrode": 0.41, "bader_charges": {"Cl214": -0.56, "Pt62": 0.04, "Hf154": 2.59, "Hf168": 2.64}, "their_changes_from_the_clean_stack": {"Pt62": -0.09, "Hf154": -0.1, "Hf168": -0.01}, "shift_of_the_oxide's_bands_eV_by_distance_from_that_interface": {"4 Å": -0.22, "8 Å": -0.33, "10 Å": -0.23, "13 Å": -0.18, "15 Å": -0.12}}, "LAK": {"oxide_edges_nearest_the_defect_in_the_clean_stack_eV": {"valence": -1.82, "conduction": 2.77}, "those_edges_as_the_layer_of_defects_shifts_them_eV": {"valence": -2.04, "conduction": 2.54}, "peaks_that_it_adds_in_that_gap": "none found", "bader_electrons_gained_by_the_electrode": 0.43, "bader_charges": {"Cl214": -0.6, "Pt62": 0.05, "Hf154": 2.6, "Hf168": 2.65}, "their_changes_from_the_clean_stack": {"Pt62": -0.09, "Hf154": -0.1, "Hf168": -0.01}, "shift_of_the_oxide's_bands_eV_by_distance_from_that_interface": {"4 Å": -0.22, "8 Å": -0.31, "10 Å": -0.22, "13 Å": -0.17, "15 Å": -0.11}}, "r²SCAN": {"oxide_edges_nearest_the_defect_in_the_clean_stack_eV": {"valence": -1.75, "conduction": 2.7}, "those_edges_as_the_layer_of_defects_shifts_them_eV": {"valence": -1.96, "conduction": 2.48}, "peaks_that_it_adds_in_that_gap": "none found", "bader_electrons_gained_by_the_electrode": 0.41, "bader_charges": {"Cl214": -0.57, "Pt62": 0.05, "Hf154": 2.54, "Hf168": 2.6}, "their_changes_from_the_clean_stack": {"Pt62": -0.08, "Hf154": -0.1, "Hf168": -0.01}, "spin_on_the_near_atoms_muB": 0.0, "shift_of_the_oxide's_bands_eV_by_distance_from_that_interface": {"4 Å": -0.21, "8 Å": -0.3, "10 Å": -0.21, "13 Å": -0.16, "15 Å": -0.1}}, "PBEsol": {"oxide_edges_nearest_the_defect_in_the_clean_stack_eV": {"valence": -1.53, "conduction": 2.36}, "those_edges_as_the_layer_of_defects_shifts_them_eV": {"valence": -1.73, "conduction": 2.16}, "peaks_that_it_adds_in_that_gap": "none found", "bader_electrons_gained_by_the_electrode": 0.39, "bader_charges": {"Cl214": -0.52, "Pt62": 0.03, "Hf154": 2.42, "Hf168": 2.48}, "their_changes_from_the_clean_stack": {"Pt62": -0.08, "Hf154": -0.11, "Hf168": -0.01}, "spin_on_the_near_atoms_muB": 0.0, "shift_of_the_oxide's_bands_eV_by_distance_from_that_interface": {"4 Å": -0.2, "8 Å": -0.27, "10 Å": -0.19, "13 Å": -0.15, "15 Å": -0.09}}}, "run_times": ["search of the defect's forms with the learned potential PET-MAD (213 atoms): 182 s on 16 vCPUs (AMD EPYC).", "relaxation with r²SCAN, 6 runs (213 atoms): 173 to 1,139 s each on 16 vCPUs (AMD EPYC, AMD EPYC 9755, AMD EPYC 9R45, Intel Xeon 6975P-C, Intel Xeon Platinum 8488C).", "single point with r²SCAN, 4 runs (213 atoms): 204 to 1,992 s each on 32 vCPUs (AMD EPYC, AMD EPYC 9755).", "relaxations with a learned potential, and not DFT (213 atoms): 8 s on one shared H100.", "single point with HSE06, 2 runs (213 atoms): 77 to 437 s each on one H200.", "single point with HSE06 (213 atoms): 4,048 s on 32 vCPUs (AMD EPYC 9755).", "single point with LAK (213 atoms): 2,250 s on 32 vCPUs (AMD EPYC).", "single point with LAK, 2 runs (213 atoms): 518 to 1,112 s each on 16 vCPUs (AMD EPYC, AMD EPYC 9755).", "single point with PBEsol, 2 runs (213 atoms): 351 to 1,022 s each on 32 vCPUs (AMD EPYC, Intel Xeon)."]}